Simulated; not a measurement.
{"formula": "YPO4", "space_group": "P6_222", "property": "effective masses", "method": {"name": "r²SCAN without spin–orbit coupling or phonons, as the bare bands' conductivity masses, averaged over each edge's carriers at 300 K", "program": "The DFT code and BoltzTraP2 26.3.1", "known_error": "We have no test on bands as narrow as its holes', whose masses depend strongly on the functional, and whose real carriers often hop as small polarons, while in our tests the electrons' masses of 12 semiconductors were 8% off HSE06's."}, "notes": ["A carrier's mass is the harmonic mean over directions.", "The distance to the next band is the least at one k-point, among the states within 0.1 eV of the edge.", "The remaining notes are on the crystal's structure and ground state.", "The gap in r²SCAN is typically 20 to 30% too narrow, by our tests."], "structure": {"cell": {"a": 6.873, "c": 6.25}, "sites": [["Y", "3c", 0.5, 0, 0], ["P", "3d", 0.5, 0, 0.5], ["O", "12k", 0.1404, 0.4436, 0.3183]], "relaxed_in": "r²SCAN", "starting_structure": "a calculated one from the Alexandria database"}, "values": {"electron_mass_mₑ": 0.77, "electron_masses_by_direction_mₑ": {"in the ab plane": 0.85, "along c": 0.65}, "electron_density_of_states_mass_mₑ": 0.74, "effective_density_of_conduction_states_at_300_K_per_cm3": 1.6e+19, "conduction_bottom_at": "Γ", "distance_to_the_next_conduction_band_eV": 0.46, "hole_mass_mₑ": 3.5, "hole_masses_by_direction_mₑ": {"in the ab plane": 4.3, "along c": 2.6}, "hole_density_of_states_mass_mₑ": 3.5, "effective_density_of_valence_states_at_300_K_per_cm3": 1.6e+20, "valence_top_at": "Γ", "distance_to_the_next_valence_band_eV": 0.21}, "ground_state": {"method": "r²SCAN", "program": "dft", "energy_above_hull_meV_per_atom": 50, "magnetic_order": "none"}, "notes_on_the_results": {"notes": ["The remaining notes are on the crystal's structure and ground state.", "The crystal lies 50 meV per atom above another structure of this formula, a measured one (COD 1530427) in space group I4_1/amd."]}, "run_times": {"this_property": ["r²SCAN single point with band energies, 2 runs (18 atoms, 4×4×4 k-mesh): 15 s (bands at 25 k-points) and 17 s (bands at 28 k-points) on 4 vCPUs (AMD EPYC).", "r²SCAN single point with band energies, 3 runs (18 atoms, 4×4×4 k-mesh): from 11 s (bands at 86 k-points) to 23 s (bands at 320 k-points) on 16 vCPUs (AMD EPYC), summing to 54 s.", "BoltzTraP2, band interpolation and Boltzmann transport (18 atoms, 6 bands, 115 irreducible k-points): 4 s on 4 vCPUs (AMD EPYC).", "Together these used 17 vCPU-minutes."]}}